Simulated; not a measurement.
{"series": "dissociative adsorption, as the face changes (reaction: Mg(C₅H₅)₂(g) → MgC₅H₅* + C₅H₅*; crystal: AlN; cover of the other sites: none; at two top atoms that face each other across a trough (bare Al and bare N))", "what_changes": "the face", "about": "These values are gathered from the members' own records, and the series may have further members that aren't given here. A pair of members is compared in the methods that have both. The methods disagree on it if two put it in opposite orders, each by more than any stated margin, and it's otherwise too close to tell if one is within that margin. Signs are counted likewise. A percentage is null where the mean size is within the margin. Agreement between methods doesn't show that they're right.", "quantities": [{"quantity": "the adsorption energy, in eV", "methods_and_checks": ["Plane-wave PAW DFT on slabs in the DFT code, with no zero-point terms. A learned potential proposed the structures, r²SCAN+rVV10 converged them, and any other method is a single point on those. This sort of step missed our check against measurements. Against 3 measured activation energies of hydrides' and HCl's sticking on Si(001) and Ge(001), with zero-point terms added and the lowest of our mechanisms for each, r²SCAN+rVV10 was off by 0.33 eV on average (98% of their mean size), and too low in each. On the same structures the error was 0.26 eV (77%) in HSE06-D3(BJ), 0.21 eV (62%) in rev-vdW-DF2, 0.19 eV (57%) in RPBE. An apparent activation energy of sticking is only a rough measure of the saddle's energy from the gas. RPBE has no dispersion term, so can put a state that dispersion binds, as it does a large adsorbed molecule, far too high. The methods' agreement is therefore also counted without it."], "members": [{"member": "(10-10)", "note": "Its own record lists a doubt. Its path starts with a bond already parted, so its barrier may be only a later part's. In its lowest product a fragment is also bonded to a further atom of the surface, and other members may have missed such a form.", "r²SCAN+rVV10": -3.51, "HSE06-D3(BJ)": -3.95, "rev-vdW-DF2": -3.23, "RPBE": -1.39, "ωB97M-V": -3.6}, {"member": "(11-20)", "note": "Its own record lists a doubt. Its path starts with a bond already parted, so its barrier may be only a later part's.", "r²SCAN+rVV10": -1.98, "HSE06-D3(BJ)": -2.33, "rev-vdW-DF2": -1.81, "RPBE": -0.22, "ωB97M-V": -2.03}], "agreement": {"margin": 0.03, "all methods but RPBE": {"on_each_member's_sign": {"agree": 2, "disagree": 0}, "on_each_pair's_order": {"agree": 1, "disagree": 0}}, "all methods": {"on_each_member's_sign": {"agree": 2, "disagree": 0}, "on_each_pair's_order": {"agree": 1, "disagree": 0}}, "HSE06-D3(BJ) against r²SCAN+rVV10": {"on_each_member's_sign": {"agree": 2, "disagree": 0}, "on_each_pair's_order": {"agree": 1, "disagree": 0}, "mean_difference": -0.395, "mean_absolute_difference_as_percent_of_the_mean_size": 14.4, "mean_absolute_difference_in_changes_between_members_as_percent_of_their_mean_size": 5.9}, "rev-vdW-DF2 against r²SCAN+rVV10": {"on_each_member's_sign": {"agree": 2, "disagree": 0}, "on_each_pair's_order": {"agree": 1, "disagree": 0}, "mean_difference": 0.225, "mean_absolute_difference_as_percent_of_the_mean_size": 8.2, "mean_absolute_difference_in_changes_between_members_as_percent_of_their_mean_size": 7.2}, "ωB97M-V against r²SCAN+rVV10": {"on_each_member's_sign": {"agree": 2, "disagree": 0}, "on_each_pair's_order": {"agree": 1, "disagree": 0}, "mean_difference": -0.07, "mean_absolute_difference_as_percent_of_the_mean_size": 2.6, "mean_absolute_difference_in_changes_between_members_as_percent_of_their_mean_size": 2.6}, "RPBE against r²SCAN+rVV10": {"on_each_member's_sign": {"agree": 2, "disagree": 0}, "on_each_pair's_order": {"agree": 1, "disagree": 0}, "mean_difference": 1.94, "mean_absolute_difference_as_percent_of_the_mean_size": 70.7, "mean_absolute_difference_in_changes_between_members_as_percent_of_their_mean_size": 23.5}}}]}